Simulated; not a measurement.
{"what": "Modifying a surface, as before an etch: added O, on bare Ge(111), with adatoms and rest atoms (2×2)", "coverage": "36 O atoms in the cell, which is 21.7 per nm², or 3 for each (1×1) cell of the unreconstructed face", "series": "The coverage changes, through 1, 3, 6, 12, 18, 24 and 36 in the cell.", "method": "Plane-wave PAW DFT in our DFT code, with a smooth cutoff centred on 570 eV, a Γ-centred 3×3 mesh, a dipole correction, and Gaussian smearing of 0.02 eV, extrapolated to zero. Slabs and gases were relaxed in r²SCAN+rVV10. RPBE, rev-vdW-DF2 and HSE06 are single points on the r²SCAN+rVV10 structures and lattice, and of those only rev-vdW-DF2 has dispersion. The cell keeps the untreated lattice, so a modified layer can be strained. Energies have no zero-point, thermal or spin–orbit terms, and none is a barrier. Each slab's energy had a search for lower electronic states, spin-polarised ones included (a lighter one in HSE06). Each gas is the lowest of a few shapes, in each functional's own lowest spin, which needn't be the measured ground state.", "starting_surface": "Ge₇₅H₁₂, over 166.3 Å². The slab was cut from the bulk crystal, with 3 bilayers, adatoms on T4 sites and an H-capped back. The lowest bilayer and its H are held. The (2×2) pattern is a model of the real face's larger c(2×8) reconstruction.", "search": "Basin hopping with short anneals, on the learned potentials PET-MAD-XS and PET-MAD-S (1.6), which have no spin, tried 16,854 structures, with the added atoms on the surface, in its bonds and beneath it. From the lowest, 200 more were tried on another learned potential. The lowest structures at a neighbouring coverage (after a further search) were also tried here, first on a learned potential. The surface's own atoms could move, but none was added or lost. A structure didn't count if a molecule had come off, if two like added atoms had bonded, if one lay among the held atoms, or if it stood over 6 Å above the starting top. DFT calculated 20 of them and relaxed 9, with PET-MAD-S choosing the optimiser's steps. The lowest in this cell needn't be the real surface's form, nor one that it can reach.", "known_errors": "This kind's check against measurements passed for structures, and missed for energies and levels. In r²SCAN+rVV10, 25 bond lengths of adatoms on metals, Si and Ge were off by a mean 1.3% (0.03 Å), and the commonest site was right in all 30 layers, though for I on Ni(100) the lowest structure was a rebuilt one, and not the measured overlayer. It overbound H, O, Cl and I on metals by a mean 12% of the bond to the free atom (0.41 eV in 14 cases, against a mark of 8%), and by 28% in the four with a halogen. On those 14, rev-vdW-DF2 erred by 12% and RPBE by 5%. They take the lowest calculated coverage, which can be below the measured one. In r²SCAN+rVV10, eight changes of a work function, ionisation energy or electron affinity were off by a mean 38% (0.51 eV, against a mark of 25%), and 11 of 12 measured signs were right. The largest error was 87% (2.6 eV), for O on diamond, where the search found a rebuilt layer that the real surface needn't have. No binding energy was checked on a semiconductor. Against nine measured enthalpies of reactions among main-group gases, the bare electronic energies were off by a mean 2% (0.16 eV) in r²SCAN+rVV10, 8% in RPBE, 5% in rev-vdW-DF2 and 2% in HSE06. Against four of tungsten's fluorides, which also lack spin–orbit coupling, r²SCAN+rVV10 overbound by a mean 7% (0.9 eV). Removal energies haven't been checked against measurements, and aren't etch rates. They can jump by several eV between coverages, with how well the hole heals. Of about 1,600 whose remaining atoms another calculation also reached, a fifth were over 10% lower with the rest in its lowest known form. RPBE's removal energies can be far below the others'. In one test each on Si, TiN and HfO₂, relaxing the slabs in RPBE at its own volume raised them by 1, 5 and 19% (up to 0.65 eV), which closed under a fifth of that difference. A second search, twice as hard and from another seed, ended over 0.05 eV a cell above or below the first in 3 of 78 plain overlayers, and in 33 of 76 rebuilt layers. Those 33 differed by a median 3% of the mean reaction energy (0.04 eV), and four by over 10%. On the same structures and one k-point, VASP differed from our DFT code by a mean 0.7% in both 173 reaction energies (0.01 eV) and 100 removal energies (0.03 eV). Lower structures can still have been missed. A rebuilt layer's shift of levels depends on the structure that its search ended in, which all the methods share. In 76 such layers a second search moved it by a mean 22% (0.24 eV) in r²SCAN+rVV10, and by up to 2 eV, with a change of sign. It moved 78 plain overlayers' shifts by a mean 4%, and seven of those by 0.05 to 0.5 eV.", "lowest_structure_in_r²SCAN+rVV10": "Back bonds broken in the cell: 49. Added atoms that lie beneath a neighbour: 23. Atoms other than H, N, O, S and halogens that lie over 1.2 Å from the starting places that they best match: 16 Ge (up to 3.8 Å; 12 lifted by over 1.5 Å, and at most 3.5). With so many moved, another matching of the atoms could give far fewer broken and new bonds. New bonds among the surface's own atoms: 3 Ge–Ge.", "reaction_energies_eV (negative is downhill)": [{"reaction": "1/2 O₂(g) → O(surface)", "mean_from_the_starting_surface": {"r²SCAN+rVV10": -2.72, "RPBE": -2.23, "rev-vdW-DF2": -2.58, "HSE06": -2.55}, "methods_on_its_sign": "they agree", "mean_from_24_to_36_in_the_cell": {"r²SCAN+rVV10": -2.69, "RPBE": -2.22, "rev-vdW-DF2": -2.56, "HSE06": -2.55}}, {"reaction": "O(g) → O(surface)", "mean_from_the_starting_surface": {"r²SCAN+rVV10": -5.55, "RPBE": -5.12, "rev-vdW-DF2": -5.66, "HSE06": -5.26}, "methods_on_its_sign": "they agree"}, {"reaction": "H₂O(g) → O(surface) + H₂(g)", "mean_from_the_starting_surface": {"r²SCAN+rVV10": -0.23, "RPBE": 0.14, "rev-vdW-DF2": -0.16, "HSE06": 0.06}, "methods_on_its_sign": "they disagree, though the two with dispersion agree"}], "taking_off_an_atom": {"about": "The energy to take one atom of the surface into the gas, alone or with ligands from within 5 Å. PET-MAD-S ranked up to 12 unlike atoms that have enough within that reach, mostly with only their own and the nearest others, and DFT relaxed what the easiest of those left behind. That had no further search, so each value is an upper bound on its reaction's energy in this cell. A lone atom was taken from a modified site. Bonds and moves are net changes, since a like atom can drop into the hole. Only these products were tried.", "from_this_surface": [{"leaves_as": "Ge(g)", "its_unpaired_electrons_in_r²SCAN+rVV10": 2, "energy_eV": {"r²SCAN+rVV10": 4.59, "RPBE": 3.86, "rev-vdW-DF2": 4.38, "HSE06": 4.37}, "methods_on_the_sign": "they agree", "bonds_cut": {"Ge–O": 3}, "net_bonds_gained_by_the_rest": {"Ge–O": 2, "Ge–Ge": -1}, "atoms_tried": 12, "largest_move_of_the_rest_Å": 2.11}, {"leaves_as": "GeO(g)", "its_unpaired_electrons_in_r²SCAN+rVV10": 0, "energy_eV": {"r²SCAN+rVV10": 2.43, "RPBE": 1.32, "rev-vdW-DF2": 2.16, "HSE06": 2.03}, "methods_on_the_sign": "they agree", "bonds_cut": {"Ge–O": 3}, "net_bonds_gained_by_the_rest": {"Ge–Ge": 1}, "its_ligands": "It had 1 of its 1 ligand already.", "atoms_tried": 12, "largest_move_of_the_rest_Å": 0.86}], "from_the_starting_surface": [{"leaves_as": "Ge(g)", "its_unpaired_electrons_in_r²SCAN+rVV10": 2, "energy_eV": {"r²SCAN+rVV10": 4.41, "RPBE": 3.93, "rev-vdW-DF2": 4.42, "HSE06": 4.14}, "methods_on_the_sign": "they agree", "bonds_cut": {"Ge–Ge": 4}, "atoms_tried": 5, "largest_move_of_the_rest_Å": 0.51}]}, "the_modified_layer": {"about": "All in r²SCAN+rVV10, as means over each group. For the surface's own atoms, two numbers are the values before and after the modification. Bonds are judged by distance. A back bond joins two of the starting surface's atoms, other than H and terminal groups, and counts as broken once it's 25% longer or another atom has gone into it. ICOHP (more negative for a stronger covalent bond, and not a bond energy) and the bond order ICOBI come from our DFT code's own, still provisional projection, and compare only between bonds of the same elements. Bader's charges are left out where their basins are in doubt. Löwdin's depend on the projection, and show only trends.", "added_atoms": [{"atoms": "13 O, bonded to 2 Ge", "height_over_those_Å": 0.52, "Bader_charge_e": -1.28, "Löwdin_charge_e": -0.75, "O–Ge": {"length_Å": 1.765, "range_Å": [1.74, 1.84], "ICOHP_eV": -7.67, "ICOBI": 0.77}}, {"atoms": "13 O, bonded to 2 Ge, with at least one of those over 0.6 Å above it", "height_over_those_Å": -0.26, "Bader_charge_e": -1.28, "Löwdin_charge_e": -0.74, "O–Ge": {"length_Å": 1.761, "range_Å": [1.73, 1.82], "ICOHP_eV": -7.67, "ICOBI": 0.8}}, {"atoms": "10 O, bonded to 3 Ge, with at least one of those over 0.6 Å above it", "height_over_those_Å": -0.03, "Bader_charge_e": -1.3, "Löwdin_charge_e": -0.71, "O–Ge": {"length_Å": 1.941, "range_Å": [1.75, 2.17], "ICOHP_eV": -5.16, "ICOBI": 0.58}}], "lowest_and_highest_added_atom_over_the_starting_top_Å": [-2.03, 1.75], "mean_distance_to_the_nearest_like_added_atom_Å": {"O": 2.69}, "the_surface's_atoms": [{"atoms": "1 Ge, bonded to 1 O of the added atoms", "rise_Å": 0.16, "Bader_charge_e": [0.02, 0.55], "change_of_Löwdin_charge_e": 0.16, "back_bonds_an_atom": {"before": 4.0, "kept": 1.0, "broken": 3.0, "new": {"Ge": 1.0}}, "kept_back_bonds": {"to": "Ge", "length_Å": [2.508, 2.594], "ICOHP_eV": [-4.77, -4.36], "ICOBI": [0.811, 0.838]}}, {"atoms": "3 Ge, bonded to 2 O of the added atoms", "rise_Å": -0.34, "Bader_charge_e": [0.02, 1.12], "change_of_Löwdin_charge_e": 0.79, "back_bonds_an_atom": {"before": 4.0, "kept": 1.0, "broken": 3.0, "new": {"Ge": 1.0}}, "kept_back_bonds": {"to": "Ge", "length_Å": [2.508, 2.462], "ICOHP_eV": [-4.77, -5.13], "ICOBI": [0.811, 0.803]}}, {"atoms": "7 Ge, bonded to 3 O of the added atoms", "rise_Å": 0.1, "Bader_charge_e": [-0.07, 1.65], "change_of_Löwdin_charge_e": 1.12, "back_bonds_an_atom": {"before": 4.4, "kept": 0.9, "broken": 3.6}, "kept_back_bonds": {"to": "Ge", "length_Å": [2.446, 2.45], "ICOHP_eV": [-5.04, -5.43], "ICOBI": [0.797, 0.837]}}, {"atoms": "6 lifted Ge, bonded to 3 O of the added atoms", "rise_Å": 2.73, "Bader_charge_e": [0.02, 1.36], "change_of_Löwdin_charge_e": 0.89, "back_bonds_an_atom": {"before": 3.5, "kept": 0.0, "broken": 3.5}}, {"atoms": "3 Ge, bonded to 4 O of the added atoms", "rise_Å": 0.43, "Bader_charge_e": [0.14, 2.51], "change_of_Löwdin_charge_e": 1.5, "back_bonds_an_atom": {"before": 4.0, "kept": 0.0, "broken": 4.0}}, {"atoms": "6 lifted Ge, bonded to 4 O of the added atoms", "rise_Å": 1.94, "Bader_charge_e": [-0.06, 2.51], "change_of_Löwdin_charge_e": 1.58, "back_bonds_an_atom": {"before": 4.0, "kept": 0.0, "broken": 4.0}}], "broken_back_bonds_in_the_cell": 49}, "levels_eV": {"about": "The edges are the highest filled and lowest empty levels on the mesh, from the vacuum over the top face. The whole slab's are often states of its untreated back, so the upper half's take only levels with a third or more of their weight above about the starting slab's middle, and can jump by 1 eV or more as a level crosses that share. They are a thin slab's, which may be surface states, and aren't the bulk's ionisation energy or electron affinity.", "edges": {"r²SCAN+rVV10": {"before": {"whole_slab": [-4.66, -4.32], "upper_half": [-4.66, -4.32]}, "after": {"whole_slab": [-4.86, -3.87], "upper_half": [-5.07, -3.87]}}, "HSE06": {"before": {"whole_slab": [-4.73, -4.1], "upper_half": [-4.73, -4.1]}, "after": {"whole_slab": [-5.0, -3.65], "upper_half": [-5.21, -3.65]}}}, "rise_of_the_vacuum_level_over_the_held_atoms'_potential": {"r²SCAN+rVV10": -0.06, "RPBE": -0.06, "rev-vdW-DF2": -0.04, "HSE06": 0.01}}, "other_structures": {"others_that_r²SCAN+rVV10_relaxed_to_within_0.01_to_0.2_eV_a_cell": 1}, "structure": {"about": "Relaxed in r²SCAN+rVV10, in Cartesian Å, and without its 48 deepest atoms.", "cell": [[13.856, 0.0, 0.0], [-6.928, 12.0, 0.0], [0.0, 0.0, 30.0]], "added": ["O 10.05 4.08 13.96", "O 11.90 2.29 13.87", "O 6.06 11.70 13.49", "O -0.91 7.74 13.46", "O 5.71 0.89 13.41", "O 5.79 8.87 13.41", "O -1.04 4.88 13.36", "O 3.01 7.84 13.35", "O 6.16 3.67 13.33", "O -2.07 10.30 13.29", "O 0.81 1.95 13.28", "O 4.92 6.22 13.23", "O 7.83 5.86 13.22", "O 0.85 9.90 13.20", "O 3.49 2.64 13.17", "O -3.97 11.94 13.17", "O 3.52 10.57 13.09", "O -3.31 6.52 12.69", "O 9.24 1.79 12.64", "O 12.78 1.33 11.21", "O 9.14 4.63 11.12", "O -0.88 6.53 11.02", "O -0.97 9.28 11.00", "O 5.34 10.36 10.99", "O 5.10 2.41 10.96", "O 2.58 6.19 10.94", "O 6.04 5.18 10.90", "O 2.29 9.01 10.88", "O 2.34 1.40 10.80", "O -3.20 10.90 10.59", "O -5.98 11.12 10.57", "O 7.86 2.19 10.38", "O -1.69 4.02 10.37", "O -0.57 11.99 10.34", "O 4.76 7.68 10.28", "O 10.34 2.10 10.17"], "others": ["Ge -1.88 4.05 14.73", "Ge 4.82 7.76 14.44", "Ge -2.30 11.88 14.44", "Ge 9.77 2.10 14.27", "Ge 13.05 1.36 12.93", "Ge 2.89 5.96 12.85", "Ge 9.40 5.20 12.75", "Ge -0.72 9.30 12.72", "Ge 5.25 10.36 12.71", "Ge 5.18 2.38 12.70", "Ge 6.29 5.26 12.62", "Ge -1.56 6.34 12.59", "Ge 2.40 9.33 12.59", "Ge 2.32 1.50 12.55", "Ge -3.87 10.16 12.39", "Ge 9.12 0.71 11.21", "Ge 1.90 4.33 10.39", "Ge 8.28 7.87 10.32", "Ge 6.72 9.81 9.97", "Ge 3.03 7.68 9.94", "Ge 12.13 2.32 9.92", "Ge -1.49 10.54 9.89", "Ge -0.45 5.24 9.87", "Ge 9.13 3.43 9.86", "Ge -4.61 11.90 9.84", "Ge 6.17 6.62 9.81", "Ge 6.21 1.68 9.81", "Ge 2.31 11.96 8.05", "Ge 9.08 8.00 7.84", "Ge 2.29 4.10 7.84", "Ge 5.83 10.09 7.65", "Ge -1.12 6.02 7.63", "Ge 2.37 7.97 7.56", "Ge 12.65 1.94 7.55", "Ge -1.18 9.97 7.53", "Ge 5.76 5.97 7.52", "Ge 9.20 3.97 7.46", "Ge 5.86 2.03 7.44", "Ge 2.32 0.03 7.42"]}, "run_times": ["r²SCAN+rVV10 relaxation of the starting surface in our DFT code, with other functionals' single points (87 atoms): 3,707 s on 16 vCPUs (Intel Xeon Platinum 8375C).", "r²SCAN+rVV10 relaxations of a gas in our DFT code, with other functionals' single points, 6 runs (1 to 3 atoms): 29 to 800 s each on 8 vCPUs (AMD EPYC).", "relaxations with the treatment undone, on the learned potential PET-MAD-S (1.6): 28 s on 16 vCPUs (AMD EPYC 9755).", "r²SCAN+rVV10 relaxations of the surfaces that products leave behind, in our DFT code, with other functionals' single points (86 atoms): 8,936 s on 32 vCPUs (AMD EPYC 9755).", "HSE06 single points in our DFT code, from r²SCAN+rVV10's states, 2 runs (87 to 123 atoms): 128 to 241 s each on one H100.", "basin hopping on the learned potentials PET-MAD-XS and PET-MAD-S (1.6), 3 runs (123 atoms): 2,174 to 4,241 s each on 16 vCPUs (AMD EPYC, Intel Xeon).", "random changes to structures, with no calculation: 6 s on 4 vCPUs (Intel Xeon).", "relaxations with a learned potential, and not DFT, 2 runs (123 atoms): 3 to 20 s each on one shared H100.", "r²SCAN+rVV10 relaxations of a coverage's candidates in our DFT code, with other functionals' single points (123 atoms): 7,343 s on 32 vCPUs (AMD EPYC 9755).", "r²SCAN+rVV10 relaxations of the surfaces that products leave behind, in our DFT code, with other functionals' single points (122 atoms): 3,468 s on 60 vCPUs (AMD EPYC)."]}